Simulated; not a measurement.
{"formula": "MnBr2", "space_group": "P-3m1", "property": "phonon spectrum", "method": {"name": "harmonic phonons by finite displacements in r²SCAN+U+rVV10", "program": "The DFT code for the forces and phonopy 4.13 for the interpolation, with our own scripts for the force constants and sums", "known_error": "In our tests of r²SCAN on magnetic insulators, mostly with a U, the highest optical frequency at Γ, without any longitudinal shift, was typically 1% from the measured one and at worst 35% (17 crystals), and the entropy, which lacks the spins' part, up to 22% too low (4)."}, "notes": ["The force constants are from frozen waves at 13 distinct wavevectors, on a superlattice that is at least 15 Å across.", "The LO–TO splitting is from Born charges and ε∞ found by perturbation theory with PBEsol+U, on the crystal as relaxed in PBEsol+U, with a U of 3.9 eV on Mn, so the longitudinal modes and the highest frequency are less sure than the rest.", "The optical frequencies at Γ are without the shift of the longitudinal modes.", "The sums over the modes are given whether or not the crystal survives to each temperature, and leave out anharmonicity, thermal expansion and the spins' part.", "An instability between the calculated wavevectors could be missed, as could a weak one to a uniform strain.", "The Debye temperature is that of a Debye spectrum with the same mean frequency, and can lie far from the usual one, which rests on the sound waves.", "The dispersion's lines are in the reciprocal axes of the conventional cell, and run from Γ up to the wave that doubles the primitive cell. A point with * is interpolated, which is least sure for the lowest branches, and can make a real mode imaginary. At ζ = 0 the longitudinal modes have their shift for that direction.", "The remaining notes are on the crystal's structure and ground state.", "In our tests on five chlorides and bromides, the gap in r²SCAN with a U was up to 1.5 eV too narrow.", "r²SCAN+U+rVV10 can choose the wrong magnetic order, or give one to a crystal that really has none."], "values": {"has_imaginary_modes": false, "highest_frequency_cm-1": 238, "optical_frequencies_at_gamma_cm-1": [92, 92, 143, 143, 153, 215], "highest_longitudinal_frequency_at_gamma_cm-1": 233, "frequencies_at_zone_boundary_cm-1": {"A": [21, 21, 43, 88, 88, 144, 144, 145, 238], "L": [64, 72, 92, 110, 113, 150, 150, 157, 215], "M": [68, 74, 87, 110, 114, 148, 152, 156, 218]}, "dispersion_cm-1": {"(ζ, 0, 0)": {"ζ = 0": [0, 0, 0, 92, 92, 143, 153, 214, 215], "ζ = 1/8*": [16, 26, 45, 92, 102, 144, 150, 203, 215], "ζ = 1/4": [37, 49, 82, 93, 120, 146, 147, 176, 218], "ζ = 3/8*": [58, 66, 90, 104, 124, 145, 150, 158, 218], "ζ = 1/2": [68, 74, 87, 110, 114, 148, 152, 156, 218]}, "(ζ, ζ, 0)": {"ζ = 0": [0, 0, 0, 92, 92, 143, 153, 214, 215], "ζ = 1/6*": [41, 63, 87, 103, 111, 144, 151, 177, 211], "ζ = 1/4": [60, 92, 100, 105, 113, 143, 152, 172, 200], "ζ = 1/3*": [66, 99, 99, 117, 117, 142, 146, 184, 184], "ζ = 1/2": [68, 74, 87, 110, 114, 148, 152, 156, 218]}, "(0, 0, ζ)": {"ζ = 0": [0, 0, 0, 92, 92, 143, 143, 153, 233], "ζ = 1/8*": [8, 8, 16, 91, 91, 143, 143, 152, 235], "ζ = 1/4": [14, 14, 29, 90, 90, 144, 144, 149, 238], "ζ = 3/8*": [19, 19, 39, 88, 88, 144, 144, 147, 238], "ζ = 1/2": [21, 21, 43, 88, 88, 144, 144, 145, 238]}}, "density_of_states": {"bin_width_cm-1": 20, "percent_of_modes": [0, 4, 8, 10, 17, 15, 2, 24, 7, 4, 9, 1]}, "mean_frequency_cm-1": 122, "mean_frequency_by_element_cm-1": {"Mn": 143, "Br": 111}, "debye_temperature_of_the_mean_frequency_K": 233, "widest_gap_cm-1": 9, "branch_groups": [{"branches": 5, "range_cm-1": [0, 130], "kinetic_energy_percent": {"Br": 79, "Mn": 21}}, {"branches": 4, "range_cm-1": [139, 238], "kinetic_energy_percent": {"Br": 51, "Mn": 49}}], "zero_point_energy_meV_per_atom": 22.6, "vibrational_free_energy_meV_per_atom": {"50 K": 22, "100 K": 16, "200 K": -10, "298 K": -48, "600 K": -206, "1000 K": -477}, "vibrational_entropy_J_per_K_mol_atoms": {"50 K": 6.2, "100 K": 16.8, "200 K": 31.7, "298 K": 41.2, "600 K": 58.3, "1000 K": 71.0}, "isochoric_heat_capacity_J_per_K_mol_atoms": {"50 K": 10.9, "100 K": 19.1, "200 K": 23.2, "298 K": 24.1, "600 K": 24.7, "1000 K": 24.9}, "isochoric_specific_heat_at_298_K_J_per_g_K": 0.337, "mean_on_site_force_constant_N_per_m": {"Mn": 77, "Br": 66}, "rms_displacement_along_one_axis_at_298_K_Å": {"Mn": 0.135, "Br": 0.128}, "rms_displacement_along_one_axis_at_0_K_Å": {"Mn": 0.053, "Br": 0.048}, "rms_displacement_by_axis_at_298_K_Å": {"Mn": {"c": 0.164, "perpendicular to c": 0.118}, "Br": {"c": 0.136, "perpendicular to c": 0.124}}}, "measured": ["Measured: heat capacity 75.31 J/(mol K) (298 K).", "Measured: heat capacity 75.3 J/(mol K) (C6, 298.15 K).", "Measured: heat capacity 75.31 J/(mol K), or 25.1 J/(K·mol of atoms) (298 K).", "Measured: standard entropy 138 J/(mol K) (hexagonal).", "Measured: standard entropy 138 J/(mol K) (298 K).", "Measured: standard entropy 138.1 J/(mol K), or 46.03 J/(K·mol of atoms) (hexagonal, 298 K)."], "structure": {"cell": {"a": 3.861, "c": 6.243}, "sites": [["Mn", "1a", 0, 0, 0], ["Br", "2d", "1/3", "2/3", 0.243]], "relaxed_in": "r²SCAN+U+rVV10 (U = 1.7 eV on Mn)", "starting_structure": "a calculated one from the Materials Project"}, "ground_state": {"method": "r²SCAN+U+rVV10", "program": "dft", "energy_above_hull_meV_per_atom": 0, "magnetic_order": "antiferromagnetic"}, "notes_on_the_results": {"notes": ["The zone's boundary is listed only where a wave doubles the cell. The softest mode there has 73% of its kinetic energy on Br and 27% on Mn, and moves the atoms mostly perpendicular to c.", "The forces are those of its calculated antiferromagnetic order at 0 K."]}, "run_times": {"this_property": ["r²SCAN+U+rVV10 single point, 7 runs (6 atoms, 96 k-points, spin-polarised): 10 to 27 s each on 4 vCPUs (AMD EPYC), summing to 2.2 min.", "r²SCAN+U+rVV10 single point, 36 runs (spin-polarised): from 6 s (12 atoms, 48 k-points) to 25 s (24 atoms, 24 k-points) on 16 vCPUs (AMD EPYC), summing to 9.7 min.", "PBEsol+U single point (6 atoms, 72 k-points, spin-polarised): 7 s on 4 vCPUs (AMD EPYC).", "PBEsol+U relaxation (6 atoms, 72 k-points, spin-polarised, 7 steps): 13 s on 4 vCPUs (AMD EPYC).", "PBEsol+U relaxation (6 atoms, 300 k-points, spin-polarised, 3 steps): 7 s on 16 vCPUs (AMD EPYC).", "PBEsol+U single point with band energies, 2 runs (6 atoms, 300 k-points, spin-polarised): 9 s (bands at 12 k-points) and 16 s (bands at 55 k-points) on 4 vCPUs (AMD EPYC).", "PBEsol+U DFPT permittivity and Born charges with their ground state (6 atoms, 72 k-points, 72-point k-mesh for the field's response in a reduced basis, 200-point k-mesh for the sum of the electric susceptibility, spin-polarised): 84 s on 4 vCPUs (AMD EPYC).", "phonopy, phonon spectrum and thermal properties from given force constants (3 atoms): 2 s on 4 vCPUs (Intel Xeon).", "phonopy, phonon density of states from given force constants (3 atoms): 2 s on 4 vCPUs (Intel Xeon).", "phonopy, phonon dispersion from given force constants (3 atoms): 1 s on 4 vCPUs (Intel Xeon).", "Together these used 2.9 vCPU-hours."]}}